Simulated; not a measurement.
{"formula": "Mg3Te4O11", "space_group": "P-1", "property": "effective masses", "method": {"name": "r²SCAN without spin–orbit coupling or phonons, as the bare bands' conductivity masses, averaged over each edge's carriers at 300 K", "program": "The DFT code and BoltzTraP2 26.3.1", "known_error": "We have no test on bands as narrow as its holes', whose masses depend strongly on the functional, and whose real carriers often hop as small polarons, while in our tests the electrons' masses of 12 semiconductors were 8% off HSE06's."}, "notes": ["A carrier's mass is the harmonic mean over directions.", "The distance to the next band is the least at one k-point, among the states within 0.1 eV of the edge.", "Coordinates of k are in the reciprocal axes of the conventional cell.", "The remaining notes are on the crystal's structure and ground state.", "The gap in r²SCAN is typically 20 to 30% too narrow, by our tests."], "values": {"electron_mass_mₑ": 1.1, "electron_masses_by_direction_mₑ": {"at 9° from [10−1]": 0.84, "at 12° from b": 0.9, "at 4° from [1−11]": 2.3}, "electron_density_of_states_mass_mₑ": 1.7, "effective_density_of_conduction_states_at_300_K_per_cm3": 5.8e+19, "conduction_bottom_at": "near k = (0.25, 0.01, 0.19)", "distance_to_the_next_conduction_band_eV": 0.49, "hole_mass_mₑ": 5.8, "hole_masses_by_direction_mₑ": {"at 3° from c": 3.2, "at 6° from the normal to the bc plane": 6.9, "at 18° from the normal to the ac plane": 18}, "hole_density_of_states_mass_mₑ": 6.6, "effective_density_of_valence_states_at_300_K_per_cm3": 4.2e+20, "valence_top_at": "zone-boundary point k = (0, 0, 0.5)", "distance_to_the_next_valence_band_eV": 0.01}, "structure": {"cell": {"a": 8.2, "b": 8.46, "c": 8.955, "alpha": 63.66, "beta": 69.16, "gamma": 71.38}, "sites": [["Mg", "2i", 0.0365, 0.2979, 0.3393], ["Mg", "2i", 0.4205, 0.5315, 0.3548], ["Mg", "2i", 0.4589, 0.1542, 0.0904], ["Te", "2i", 0.1693, 0.8738, 0.2304], ["Te", "2i", 0.1958, 0.5853, 0.9466], ["Te", "2i", 0.2477, 0.22, 0.7577], ["Te", "2i", 0.3062, 0.9409, 0.5506], ["O", "2i", 0.0836, 0.8756, 0.6657], ["O", "2i", 0.1067, 0.4941, 0.8346], ["O", "2i", 0.1608, 0.6712, 0.4409], ["O", "2i", 0.2119, 0.1895, 0.4873], ["O", "2i", 0.2582, 0.366, 0.1208], ["O", "2i", 0.2856, 0.9906, 0.2898], ["O", "2i", 0.338, 0.1101, 0.9524], ["O", "2i", 0.3506, 0.9763, 0.7484], ["O", "2i", 0.3661, 0.7301, 0.1306], ["O", "2i", 0.4098, 0.6143, 0.7773], ["O", "2i", 0.4263, 0.3483, 0.5992]], "relaxed_in": "r²SCAN", "starting_structure": "a calculated one from the Alexandria database"}, "ground_state": {"method": "r²SCAN", "program": "dft", "energy_above_hull_meV_per_atom": 71, "magnetic_order": "none"}, "run_times": {"this_property": ["r²SCAN single point with band energies, 6 runs (36 atoms, 3×3×3 k-mesh): from 8 s (bands at 2 k-points) to 88 s (bands at 320 k-points) on 16 vCPUs (Intel Xeon), summing to 4.7 min.", "BoltzTraP2, band interpolation and Boltzmann transport (36 atoms, 7 bands, 559 irreducible k-points): 9 s on 4 vCPUs (AMD EPYC).", "Together these used 76 vCPU-minutes."]}}